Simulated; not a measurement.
{"step": "As• + HF → As–F + H", "site": "a dangling bond on As, backed by three Ga", "place": "1.3 Å into the GaAs from interface 1, the upper (110) face of GaAs under HfO₂", "stack": "HfO₂ on GaAs(110)", "series": ["a molecule that passivates one dangling bond and frees an H atom (at H101, a dangling bond on As, backed by three Ga) in a stack of HfO₂ on GaAs(110), by the molecule", "the step X• + HF → X–F + H (X is the site's own atom), at the dangling bonds in a stack of HfO₂ on GaAs(110)"], "model": "The clean cell has 217 atoms and is 11.3 × 12.0 Å in the plane. It repeats 16 Å of GaAs and 11 Å of amorphous HfO₂, with no vacuum. The cell is a periodic stack of 16 Å of GaAs(110), at its own r²SCAN lattice in the plane, and 11 Å of amorphous HfO₂, of about 9.7 g/cm³. The channel's two faces have 10 As–Hf, 10 Ga–O, 2 Ga–H and 2 As–H bonds. The film has just enough oxygen to close every shell. The learned potentials NEP89 and PET-MAD melted the film and cooled it over about 160 ps, with restraints that kept the faces' chosen bonds, the layers and a small dipole, and kept it from crystallising. It was chosen from several such quenches for a clean gap and a weak field in the channel, in r²SCAN. r²SCAN made and undid 12 defects in it, to let it settle, and relaxed its atoms and its period. A real interface has many local structures, and this is only one model. Its faces' As was allowed to bond to the film's metal but not to O, which sets a large dipole. One As atom there is threefold. In HSE06 the film's bands, and probably its defects' levels with them, lie 1.1 eV lower against the channel than on a cation-terminated (001) face, and the barrier for electrons is 1.0 eV in place of 2.1.", "method": "Plane-wave PAW DFT in our DFT code, with waves that fade out about a cutoff of 510 eV and end at 561, the one k-point (¼, ¼, ¼) and 0.01 eV of Gaussian smearing. A model of springs sketched routes for this step, with its possible partners and the sides from which they meet. PET-MAD and another learned potential followed those, and proposed 4 routes. The meta-GGA r²SCAN took a single point at each one's top, and relaxed the ends of each, with all atoms free in a fixed lattice. It ran a climbing-image nudged elastic band of five inner images on 1 of them. The screened hybrid HSE06 then relaxed that route's ends and band again. The values in the double range-separated hybrid HISS and the long-range corrected hybrid LC-ωPBE are single points on HSE06's structures. The values in r²SCAN+rVV10 and the GGA RPBE are single points on r²SCAN's structures. The periodic images of each stage's fitted dipole are removed by this study's own model of layered dielectrics. Every functional's start, top and end were solved with a search for lower electronic states. This is one step at one site of one model, and another mechanism can be lower. The energies have no vibrations, tunnelling or temperature.", "known_errors": "Against 10 measured activation energies of H₂'s reaction with dangling bonds and of the H's loss, with zero-point terms, HSE06 was 0.35 eV off on average (16% of their size). That missed our marks, but beat predicting no change between like cases. The others' mean misses were: HISS 0.36 eV (17%), r²SCAN 0.39 eV (18%). At the Si and Ge of a channel, its barriers counted from H₂ in the gas were on average 0.33 eV too low (21%), and its energies to free an H atom 0.48 eV too high (18%). Some of the measured barriers count from H₂ dissolved in the oxide, which could move that first error by 0.1 eV (6%) either way. Those are all in Si, SiGe, SiC or SiO₂, and no other material's, passivant's or step's energy was checked. In 162 cases drawn at random, a wider search from another seed found a top over 0.1 eV lower in r²SCAN for 11, by up to 1.05 eV (65% of its barrier). In 124 cases, VASP's r²SCAN barrier on the same structures differed by 0.01 eV on average (0.9%). A site alone was relaxed once from the clean stack's structure, with no search for lower forms. ", "notes": ["In HSE06 and r²SCAN the H that is given off ends bonded to Hf172 and Hf182, and not as a free atom.", "In HSE06 and r²SCAN the program warned that an end may lie above its minimum, which would make the barrier from it too low.", "In HSE06 and r²SCAN an atom over 5 Å away moves by over 0.4 Å between the ends, so the energies may include a change in the stack itself.", "In HSE06 the path from the end has to climb at least 1.34 eV out of a well past the top, which is more than its barrier. So no rate is given that way.", "In HSE06 the path passes a well of at least 1.34 eV, so it is more than one step, and only one of its tops was climbed.", "In HSE06 the path dips at least 1.23 eV under its start on that side of the top, so the barrier from that dip is higher.", "In r²SCAN the path passes a well of at least 1.57 eV, so it is more than one step, and only one of its tops was climbed.", "In r²SCAN the path dips at least 0.78 eV under its start on that side of the top, so the barrier from that dip is higher.", "In r²SCAN the path dips at least 1.57 eV under its end on that side of the top, so the barrier from that dip is higher.", "In HSE06, HISS, LC-ωPBE, r²SCAN, r²SCAN+rVV10 and RPBE the start has a hole in the stack's own bands, or on atoms further from the site. Its energy then may depend on this thin cell, so no barrier or reaction energy uses it.", "In HSE06, HISS and LC-ωPBE the top has spin or a change of bonds elsewhere in the stack. Its energy then depends on this thin cell, so no barrier or reaction energy uses it.", "In HSE06, HISS, LC-ωPBE, r²SCAN, r²SCAN+rVV10 and RPBE the end has a hole in the stack's own bands, or on atoms further from the site. Its energy then may depend on this thin cell, so no barrier or reaction energy uses it."], "conventions": "The reaction energy is the end's less the start's. Each is this route's own local minimum, with the reactants or the products side by side, and their lowest form can lie well under it. Atoms keep their numbers in the clean stack, but for added ones and the site's own H, which follow those, and z runs across the layers. Each near atom is given in one periodic image, so a bond may cross the cell's edge. An IAO charge is an atom's charge in our DFT code's intrinsic atomic orbitals.", "bonds_in_HSE06": {"broken": ["As93–Hf131", "O98–Hf131", "O137–Hf172", "Hf182–F218", "O204–Hf216", "F218–H219"], "formed": ["As93–F218", "Hf117–O204", "Hf131–O143", "Hf131–F218", "O137–Hf216", "Hf172–H219", "Hf182–H219"]}, "paths": {"HSE06": {"distance_along_it_angstrom": [0.0, 2.56, 5.9, 9.14, 13.02, 15.27, 16.93], "uncorrected_energy_eV": [0.0, -0.89, 0.11, -0.82, -1.23, 0.89, 0.78], "lengths_angstrom": {"As93–Hf131": [2.93, 3.46, 4.14, 3.5, 3.55, 4.16, 3.93], "As93–F218": [2.93, 2.95, 2.39, 3.13, 2.88, 2.56, 1.91], "O98–Hf131": [2.25, 2.3, 3.67, 2.45, 2.34, 3.2, 3.42], "Hf117–O204": [3.06, 2.3, 2.3, 2.3, 2.33, 2.31, 2.29], "Hf131–O143": [3.51, 3.19, 2.99, 3.04, 3.27, 2.72, 2.68], "Hf131–F218": [3.63, 3.46, 1.9, 2.08, 2.03, 1.99, 2.1], "O137–Hf172": [2.22, 2.94, 2.29, 2.99, 2.46, 3.04, 3.0], "O137–Hf216": [2.9, 2.12, 2.18, 2.11, 2.17, 2.1, 2.1], "Hf172–H219": [3.47, 4.5, 4.63, 4.4, 3.4, 2.02, 1.99], "Hf182–F218": [2.37, 2.23, 3.94, 4.64, 4.78, 4.34, 3.62], "Hf182–H219": [2.82, 4.41, 4.58, 4.58, 3.18, 2.11, 2.07], "O204–Hf216": [2.14, 3.24, 3.18, 3.2, 3.13, 3.15, 3.21], "F218–H219": [0.97, 3.18, 5.51, 6.3, 3.38, 3.66, 2.59]}}, "r²SCAN": {"distance_along_it_angstrom": [0.0, 2.18, 4.55, 7.71, 10.74, 14.07, 16.83], "uncorrected_energy_eV": [0.0, -0.78, 1.86, 1.03, -0.87, 0.57, 0.71], "lengths_angstrom": {"As93–Hf131": [2.93, 3.03, 3.54, 4.06, 3.43, 3.57, 3.94], "As93–F218": [2.94, 2.99, 1.9, 2.29, 2.83, 2.82, 1.92], "O98–Hf131": [2.26, 2.36, 2.27, 3.22, 2.32, 2.39, 3.43], "Hf117–O204": [3.04, 2.31, 2.31, 2.32, 2.32, 2.3, 2.29], "Hf131–O143": [3.47, 3.27, 3.39, 2.84, 3.3, 3.2, 2.64], "Hf131–F218": [3.65, 3.5, 3.26, 1.91, 2.02, 2.06, 2.09], "O137–Hf172": [2.23, 2.79, 2.39, 2.61, 2.49, 2.88, 3.0], "O137–Hf216": [2.88, 2.14, 2.2, 2.14, 2.17, 2.13, 2.1], "Hf172–H219": [3.48, 4.28, 3.48, 3.37, 4.55, 2.1, 1.99], "Hf182–F218": [2.35, 2.12, 2.68, 3.94, 4.8, 4.73, 3.61], "Hf182–H219": [2.8, 4.04, 2.37, 2.54, 4.5, 2.06, 2.06], "O204–Hf216": [2.15, 3.21, 3.16, 3.11, 3.15, 3.23, 3.2], "F218–H219": [0.99, 2.73, 2.26, 4.44, 6.18, 4.34, 2.6]}}}, "hydrogen's_vibrations_in_r²SCAN": {"moving_atoms_with_all_others_held": ["H219"], "harmonic_modes_per_cm": {"start": [646, 806, 2528], "top": [379, 732, 1257], "end": [932, 1094, 1319]}, "note": "The top's unstable mode needs atoms that are held here, so it isn't among these, and the top's zero-point term keeps a mode too many.", "zero_point_energy_to_add_eV": {"barrier": {"H": -0.1, "D": -0.071}, "reverse_barrier": {"H": -0.061, "D": -0.043}, "reaction_energy": {"H": -0.039, "D": -0.028}}}, "electrons_in_HSE06": {"gap of GaAs, eV": 1.25, "start": {"iao_charges": {"F218": -0.41, "H219": 0.41, "As93": -0.27}, "hirshfeld_spins": {"As93": 0.07, "As73": 0.05, "As83": 0.04, "As65": 0.03}}, "top": {"iao_charges": {"F218": -0.47, "As93": 0.16}, "hirshfeld_spins": {"As87": 0.57}}, "end": {"iao_charges": {"F218": -0.46, "H219": -0.27, "As93": 0.37}, "hirshfeld_spins": {"As87": 0.1, "As79": 0.04, "As70": 0.04, "As86": 0.04}}}, "ends_in_HSE06": {"start": [{"atom": "F218", "bonds_angstrom": {"H219": 0.974, "Hf182": 2.374}, "bond_angles_degrees": [107.2]}, {"atom": "H219", "bonds_angstrom": {"F218": 0.974}}, {"atom": "As93", "bonds_angstrom": {"Ga88": 2.409, "Ga85": 2.437, "Ga82": 2.472, "Hf131": 2.932}, "bond_angles_degrees": [84.8, 98.8, 103.0, 104.0, 120.5, 147.5]}], "end": [{"atom": "F218", "bonds_angstrom": {"As93": 1.905, "Hf131": 2.099}, "bond_angles_degrees": [157.6]}, {"atom": "H219", "bonds_angstrom": {"Hf172": 1.992, "Hf182": 2.067}, "bond_angles_degrees": [95.1]}, {"atom": "As93", "bonds_angstrom": {"F218": 1.905, "Ga82": 2.487, "Ga88": 2.517, "Ga85": 2.525}, "bond_angles_degrees": [88.1, 91.4, 109.5, 113.5, 116.8, 131.7]}]}, "near_atoms_in_HSE06_angstrom": {"start": {"H219": [-1.11, -1.03], "Hf172": [-0.42, -2.14, 1.45], "Hf182": [-0.71, 1.15, 1.58], "O171": [0.91, -0.46, 1.77], "O135": [-1.8, -0.56, 1.54], "O102": [-1.3, -2.24, -0.3], "O100": [-0.7, 2.61, 0.02], "O173": [1.31, 2.07, 1.37], "Ga94": [-1.99, -1.83, -2.02], "As93": [2.48, 0.69, -1.42], "As87": [-3.24, 0.33, -1.4], "Ga91": [-1.96, 2.55, -1.44], "Hf131": [2.7, 0.57, 1.5], "F218": [-0.27, -0.54], "Ga82": [1.01, 0.59, -3.4], "Hf154": [-3.27, -1.86, 0.71], "As79": [-0.3, -1.52, -3.67], "Ga88": [3.54, -1.48, -1.37], "O98": [3.83, -1.12, 0.53], "As83": [-0.56, 2.47, -3.49], "O137": [-2.28, -3.26, 1.91], "Ga85": [3.79, 2.7, -1.82], "Hf216": [-1.38, -3.26, 4.67], "O119": [4.75, 0.76, 2.17], "O143": [3.88, 3.83, 2.02], "As68": [2.34, 0.49, -5.5], "As73": [5.13, -1.52, -3.35], "O204": [-0.14, -2.9, 6.38], "Hf117": [2.03, -0.81, 6.87]}, "top, those over 0.1 Å from the start": {"H219": [0.0, 0.0, 0.0], "Hf172": [-0.01, -1.66, 1.15], "Hf182": [-0.69, 1.25, 1.56], "O171": [1.21, -0.22, 1.99], "O100": [-0.63, 2.61, -0.05], "O173": [1.21, 2.26, 1.52], "Ga94": [-2.02, -1.89, -1.92], "As93": [2.56, 0.47, -2.21], "As87": [-3.1, 0.38, -1.61], "Hf131": [2.84, 1.05, 1.9], "F218": [3.36, 1.45, 0.02], "Ga82": [0.66, 0.43, -3.63], "Hf154": [-3.12, -1.95, 0.88], "As79": [-0.49, -1.68, -3.73], "Ga88": [3.58, -1.66, -1.43], "O98": [4.14, -1.4, 0.31], "As83": [-0.63, 2.45, -3.58], "O137": [-2.34, -3.32, 2.18], "Hf216": [-1.54, -3.13, 4.11], "O119": [4.9, 0.75, 2.21], "O143": [3.73, 3.62, 2.01], "O204": [0.3, -2.51, 6.6], "Hf117": [1.91, -0.9, 6.95]}, "end, those over 0.1 Å from the start": {"H219": [-0.07, 0.01, 0.09], "Hf172": [-0.07, -1.64, 1.21], "Hf182": [-0.74, 1.25, 1.6], "O171": [1.11, 2.12], "O135": [-1.78, -0.55, 1.66], "O173": [1.17, 2.3, 1.57], "Ga94": [-1.97, -1.77, -1.92], "As93": [2.82, 0.51, -1.96], "Ga91": [-1.91, 2.44, -1.46], "Hf131": [2.76, 1.05, 1.93], "F218": [2.41, 0.75, -0.12], "Ga82": [0.9, 0.48, -3.55], "Hf154": [-3.16, -1.91, 0.87], "As79": [-0.34, -1.61, -3.66], "Ga88": [3.78, -1.77, -1.5], "O98": [4.24, -1.53, 0.25], "O137": [-2.37, -3.32, 2.17], "Ga85": [3.86, 2.81, -1.94], "Hf216": [-1.61, -3.15, 4.12], "O119": [4.81, 0.78, 2.02], "O143": [3.66, 3.58, 2.0], "As73": [5.24, -1.61, -3.48], "O204": [0.28, -2.49, 6.63], "Hf117": [1.87, -0.88, 7.0]}}, "run_times": ["r²SCAN relaxation in our DFT code (217 atoms): 143 s on 16 vCPUs (AMD EPYC).", "r²SCAN single point with a search for lower states in our DFT code, 2 runs (216 to 217 atoms): 282 to 788 s each on 32 vCPUs (Intel Xeon).", "sketches of the reaction's routes from a model of springs: 5 s on 2 vCPUs (AMD EPYC).", "searches for saddles and their ends with a learned potential, and not DFT (218 atoms): 27 s on one shared H100.", "r²SCAN single point in our DFT code, 4 runs (218 atoms): 77 to 294 s each on 32 vCPUs (AMD EPYC, Intel Xeon).", "r²SCAN relaxation of a reaction's end in our DFT code, 10 runs (216 to 218 atoms): 209 to 795 s each on 32 vCPUs (AMD EPYC, Intel Xeon).", "search of the reaction's routes with the learned potential PET-MAD (218 atoms): 633 s on 16 vCPUs (AMD EPYC).", "r²SCAN elastic band in our DFT code (218 atoms): 8,667 s on 32 vCPUs (Intel Xeon).", "r²SCAN relaxation of a reaction's end in our DFT code, 2 runs (217 to 218 atoms): 19 to 21 s each on one H100.", "r²SCAN single point with a search for lower states in our DFT code, 4 runs (217 to 218 atoms): 21 to 33 s each on one H100.", "HSE06 relaxation in our DFT code (217 atoms): 416 s on 32 vCPUs (AMD EPYC).", "HSE06 single point with a search for lower states in our DFT code, 6 runs (216 to 218 atoms): 72 to 96 s each on one H100.", "HSE06 relaxation of a reaction's end in our DFT code, 3 runs (217 to 218 atoms): 29 to 44 s each on one H100.", "HSE06 elastic band in our DFT code (218 atoms): 1,597 s on one H100.", "HSE06 relaxation of a reaction's end in our DFT code (216 atoms): 3,303 s on 32 vCPUs (AMD EPYC 9755).", "HISS single point with a search for lower states in our DFT code, 4 runs (217 to 218 atoms): 87 to 114 s each on one H100.", "HISS single point with a search for lower states in our DFT code (217 atoms): 97 s on one H200.", "HISS single point with a search for lower states in our DFT code (216 atoms): 1,539 s on 60 vCPUs (AMD EPYC).", "RPBE single point with a search for lower states in our DFT code, 5 runs (216 to 218 atoms): 19 to 27 s each on one H100.", "RPBE single point with a search for lower states in our DFT code (217 atoms): 167 s on 32 vCPUs (AMD EPYC).", "r²SCAN+rVV10 single point with a search for lower states in our DFT code, 5 runs (216 to 218 atoms): 15 to 27 s each on one H100.", "r²SCAN+rVV10 single point with a search for lower states in our DFT code (217 atoms): 193 s on 32 vCPUs (AMD EPYC).", "LC-ωPBE single point with a search for lower states in our DFT code, 4 runs (217 to 218 atoms): 185 to 297 s each on one H100.", "LC-ωPBE single point with a search for lower states in our DFT code (217 atoms): 142 s on one H200.", "LC-ωPBE single point with a search for lower states in our DFT code (216 atoms): 7,214 s on 60 vCPUs (Intel Xeon).", "r²SCAN displacements of hydrogen in our DFT code, 3 runs (218 atoms): 399 to 736 s each on 32 vCPUs (AMD EPYC, Intel Xeon)."]}